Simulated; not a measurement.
{"formula": "Te2I", "space_group": "Pnma", "property": "refractive index and optical absorption", "method": {"name": "r²SCAN+rVV10 by independent particles, moved to HSE06's gap, without excitons, local fields, phonons or spin–orbit coupling", "program": "dft", "known_error": "In our tests on 54 crystals with direct gaps over 1.2 eV, it missed the refractive index measured below the gap by 3% on average, while Abbe numbers were about a quarter too high, and absorption near the edge was often only half the measured."}, "notes": ["Local fields would lower the index and the absorption most for light polarised perpendicular to its chains. If p, d or f levels of Te and I form a band edge, spin–orbit coupling mixes them, which can brighten a weak or forbidden transition, though not one that parity forbids, and can shrink the spread between polarisations.", "The remaining notes are on the crystal's structure and ground state.", "With spin–orbit coupling a gap in r²SCAN+rVV10 is usually too narrow, so it needn't be nearer the real one than the gap without."], "caution": "Some of these results are doubtful; see the notes after them.", "structure": {"cell": {"a": 15.577, "b": 4.129, "c": 13.833}, "sites": [["Te", "4c", 0.075, 0.25, 0.2311], ["Te", "4c", 0.2222, 0.25, 0.5567], ["Te", "4c", 0.3157, 0.25, 0.1939], ["Te", "4c", 0.4105, 0.25, 0.5859], ["I", "4c", 0.1563, 0.25, 0.864], ["I", "4c", 0.4462, 0.25, 0.8952]], "relaxed_in": "r²SCAN+rVV10", "starting_structure": "a measured one from the Crystallography Open Database"}, "values": {"refractive_index_at_long_wavelengths": 3.88, "electronic_permittivity": 15.1, "refractive_index_at_589_nm": 5.23, "refractive_index_at_589_nm_by_polarisation": {"along a": 3.54, "along b": 6.38, "along c": 5.42}, "birefringence_at_long_wavelengths": 1.367, "birefringence_at_589_nm": 2.847, "abbe_number": null, "onset_of_direct_absorption_at_1_per_μm_eV": 1.13, "onset_above_band_gap_eV": 0.3, "onset_of_direct_absorption_at_10_per_μm_eV": 1.67, "direct_absorption_at_589_nm_per_μm": 46, "efficiency_of_an_ideal_solar_cell_0.5_μm_thick_by_direct_absorption_percent": 22.4}, "ground_state": {"method": "r²SCAN+rVV10", "program": "dft", "energy_above_hull_meV_per_atom": 0, "magnetic_order": "none"}, "notes_on_the_results": {"notes": ["Every transition is moved up by 0.33 eV, which makes the least direct gap 0.83 eV, as in HSE06. That is also its band gap.", "The transition across r²SCAN+rVV10's least direct gap, at Γ, is weak: its Kane energy 2|p|²/m is 0.19 eV, as a mean over polarisations (0.56 along a, 0.00 along b and 0.00 along c). The first transition at that point whose mean Kane energy is 1 eV or more lies 0.81 eV higher.", "Direct absorption that is under 1 per μm, but can still matter in a thick piece, begins at the least direct gap of 0.83 eV.", "Some polarisation reaches 1 per μm at 1.13 eV, and at 1.28 eV all of them do, a spread of 0.15 eV. By axis, it is first reached at 1.28 eV along a, 1.13 eV along b and 1.21 eV along c.", "Up to 8 eV, the mean ε₂, smoothed by 0.1 eV, has peaks of 24 at 2.6 eV and 5.0 at 7.5 eV.", "Light of 589 nm lies above the direct gap, so the index there is the real part of a complex one, which we haven't tested and which can change fast with the wavelength. The mean index doesn't rise from 656 nm to 486, where it is 5.23 and 4.36, so it has no Abbe number.", "Sunlight (AM1.5G) offers 52.7 mA/cm² above the band gap of 0.83 eV, of which a film 500 nm thick on a mirror, with no reflection at its front, absorbs 44.7. With only the radiative loss of a perfect absorber with that gap, a film's efficiency would be 22.4%.", "Spin–orbit coupling, which is left out, narrows the least direct gap by 0.18 eV, and may move the onsets by as much.", "The onsets share the error of HSE06's gap. In our tests on 27 semiconductors to which it gave under 1 eV, HSE06 missed the measured gap by 0.2 eV on average.", "The remaining notes are on the crystal's structure and ground state.", "The ground state's band edges weren't searched for again with spin–orbit coupling, so its gap with that may be too wide.", "At its size, the gap in r²SCAN+rVV10 is typically 20 to 40% too narrow, by our tests, and can be under half the real one."]}, "run_times": {"this_property": ["HSE06 single point with band energies (24 atoms, 10 k-points, bands at 8 k-points): 48 s on 32 vCPUs (Intel Xeon).", "r²SCAN+rVV10 single point with independent-particle optics (24 atoms, 40 k-points, 20-point k-mesh for the optics, 346 bands, k·p interpolation between the k-points): 2.2 min on 16 vCPUs (Intel Xeon).", "r²SCAN+rVV10 single point with independent-particle optics (24 atoms, 40 k-points, 1 k-point for the optics, 41 empty bands): 65 s on 16 vCPUs (Intel Xeon).", "Together these used 78 vCPU-minutes."]}}